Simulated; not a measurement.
{"formula": "Mg2InSbO6", "space_group": "R3", "property": "surface energy and band edges", "of": {"face": "(1 1 -2 0)", "terminations": ["O, with O at 0.30 Å and O at 0.38 Å beneath it as cut", "O, with O at 0.09 Å, O at 0.22 Å and Mg2InSb at 0.98 Å beneath it as cut"]}, "method": {"name": "r²SCAN on a slab, with HSE06 for the band edges that are marked so", "program": "dft", "known_error": "In our tests on ten faces, ionisation energies were on average 0.4 eV off in HSE06 and 0.8 in r²SCAN, and up to 1.1 and 1.7 too low (MgO), and seven faces' affinities 0.3 and 0.4 eV off on average, and up to 0.9 and 1.2; the surface energy is untested."}, "notes": ["The band edges are the crystal's own, and leave out the face's states in the gap, which either side may hold.", "The slab's two sides differ, so its energy and stress are their means, and any pair of numbers is in the order of the terminations.", "The slab is bare and stoichiometric. A learned potential (PET-OMat) chose its cut and starting positions, from which r²SCAN relaxed it, with its middle held. A reconstruction may have been missed.", "The values leave out spin–orbit coupling.", "The remaining notes are on the crystal's structure and ground state.", "The gap in r²SCAN is typically 20 to 30% too narrow, by our tests."], "structure": {"cell": {"a": 5.248, "c": 14.098}, "sites": [["Mg", "3a", 0, 0, 0], ["Mg", "3a", 0, 0, 0.4945], ["In", "3a", 0, 0, 0.2109], ["Sb", "3a", 0, 0, 0.7011], ["O", "9b", 0.0105, 0.7154, 0.6064], ["O", "9b", 0.0281, 0.345, 0.7673]], "relaxed_in": "r²SCAN", "starting_structure": "a calculated one, made by putting other elements into a structure from the Materials Project or the Crystallography Open Database and relaxing it with the learned potential PET-OMat", "slab": {"atoms": 60, "thickness_A": 15.7, "surface_cell": {"a": 5.59, "b": 7.67, "gamma": 85.0}}}, "values": {"mean_surface_energy_J_per_m2": 1.69, "ionisation_energy_eV": [7.97, 8.04], "electron_affinity_eV": [4.89, 4.95], "ionisation_energy_hse06_eV": [8.74, 8.8], "electron_affinity_hse06_eV": [4.67, 4.72], "filled_surface_states_above_valence_top_eV": 0.97, "empty_surface_states_below_conduction_bottom_eV": 0.17, "mean_tensile_surface_stress_averaged_over_directions_N_per_m": 1.6, "outer_atoms_move_out_from_slab_middle_A": [{"O": -0.16}, {"O": -0.05}]}, "ground_state": {"method": "r²SCAN", "program": "dft", "energy_above_hull_meV_per_atom": 0, "magnetic_order": "none"}, "notes_on_the_results": {"notes": ["Relaxing forms new Mg–O bonds of 2.01 Å in place of severed ones.", "The cut breaks 9.4 Mg–O (2.02 to 2.19 Å), 4.7 In–O (2.10 to 2.26 Å) and 4.7 Sb–O (1.98 to 2.03 Å) bonds per nm², for the two new faces together."]}, "run_times": {"this_property": ["The learned potential PET-OMat, first guess at the structure, which DFT may not use (10 atoms): 11 s on 4 vCPUs (AMD EPYC).", "The learned potential PET-OMat, screening and relaxations of candidate slabs, 6 runs (at most 128 atoms): from 1.8 min (1 face) to 5.5 min (14 faces) on 16 vCPUs, summing to 17 min.", "r²SCAN single point, 21 runs: from 14 s (50 atoms, 16 k-points, cell with vacuum) to 5.2 min (100 atoms, 64 k-points, cell with vacuum) on 16 vCPUs, summing to 27 min.", "r²SCAN single point, 8 runs: from 11 s (10 atoms, 112 k-points) to 65 s (20 atoms, 63 k-points) on 4 vCPUs, summing to 4.6 min.", "r²SCAN relaxation in a fixed cell, 2 runs (9 k-points, cell with vacuum): 34 s (60 atoms, 7 steps) and 41 s (40 atoms, 10 steps) on 16 vCPUs (AMD EPYC).", "r²SCAN single point with band energies (60 atoms, 12 k-points, bands at 29 k-points, cell with vacuum): 58 s on 16 vCPUs (AMD EPYC).", "r²SCAN single point with band energies (10 atoms, 4×4×4 k-mesh, bands at 1 k-point): 21 s on 4 vCPUs (Intel Xeon).", "HSE06 single point with band energies (10 atoms, 4×4×4 k-mesh, bands at 2 k-points): 26 s on 16 vCPUs (AMD EPYC).", "HSE06 single point (40 atoms, 6 k-points, cell with vacuum): 53 s on 16 vCPUs (AMD EPYC).", "Together these used 13 vCPU-hours.", "These runs were for 7 cuts of its faces together."]}}